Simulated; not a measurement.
{"material": "amorphous Si₄₁B₃₄Li₂₅ oxide", "nominal_atomic_percent": {"B": 13.85, "Li": 10.18, "O": 59.27, "Si": 16.7}, "how_its_cells_were_made": "The learned potential PET-MAD-S 1.6 cooled 6 melts of about 100 atoms (starting temperature 3900 to 4400 K) at 110 to 120 K/ps, with its pressure corrected to DFT's, to 45% of their starting temperature, and then to 300 K in a few ps. VASP, in r²SCAN+rVV10 without spin, then relaxed each glass's atoms and volume at 0 K. Springs kept the hot anions from pairing. So fast a quench leaves more disorder than a real glass has, and the composition may really crystallise or unmix.", "caution": "Some of these results are doubtful; see the notes after them.", "cell": "Number 6 of 6. One cell's values scatter about the glass's.", "atoms_in_the_cell": {"B": 14, "Li": 10, "O": 58, "Si": 16}, "structure": {"method": "A learned potential's quench, last relaxed in r²SCAN+rVV10 by our DFT code.", "cubic_cell_side_angstrom": 10.659, "positions_angstrom": {"B": [[6.13, 9.03, 8.33], [3.7, 2.56, 7.27], [8.76, 10.22, 9.05], [6.65, 7.42, 0.49], [4.99, 8.85, 1.79], [8.91, 0.24, 6.66], [3.17, 6.68, 5.5], [1.44, 3.0, 3.58], [0.48, 7.46, 1.42], [1.32, 7.54, 3.77], [1.68, 2.73, 6.04], [5.85, 0.6, 2.5], [4.61, 6.3, 9.98], [2.1, 8.86, 7.95]], "Li": [[1.12, 9.82, 5.78], [8.28, 2.46, 4.87], [6.07, 2.67, 4.25], [4.84, 10.44, 10.42], [6.37, 1.09, 7.21], [9.19, 8.72, 0.19], [3.12, 9.78, 2.46], [4.22, 2.45, 9.49], [6.74, 6.22, 8.49], [3.74, 0.04, 8.09]], "O": [[0.52, 2.83, 2.59], [8.48, 10.54, 10.37], [7.69, 10.57, 5.94], [5.09, 4.54, 6.49], [2.78, 3.16, 3.33], [0.07, 0.25, 2.73], [6.27, 8.5, 1.17], [10.09, 8.48, 1.81], [9.33, 8.96, 8.9], [8.69, 4.82, 10.17], [2.71, 0.86, 1.95], [8.41, 5.37, 2.03], [0.74, 8.82, 4.05], [4.62, 1.74, 7.69], [9.93, 9.79, 6.53], [4.99, 10.14, 2.47], [6.94, 2.67, 6.21], [8.94, 6.05, 4.47], [6.49, 0.72, 1.19], [5.6, 10.13, 8.68], [3.45, 6.54, 10.62], [9.47, 7.06, 6.89], [8.01, 7.24, 0.27], [8.77, 9.48, 3.81], [0.91, 8.14, 7.85], [1.11, 6.91, 2.62], [3.34, 3.68, 8.11], [4.46, 7.01, 5.2], [1.0, 2.95, 4.86], [7.44, 2.38, 10.19], [6.35, 8.73, 4.57], [9.47, 1.55, 6.2], [10.47, 6.44, 0.63], [3.18, 0.73, 9.84], [6.8, 0.59, 3.62], [7.47, 3.84, 3.91], [9.02, 1.74, 1.48], [3.0, 2.45, 6.07], [7.43, 5.48, 6.53], [0.93, 2.71, 7.18], [5.87, 6.47, 10.52], [5.06, 1.91, 2.75], [4.65, 5.89, 8.68], [2.47, 9.75, 7.04], [1.44, 8.2, 0.63], [6.46, 6.28, 3.57], [3.29, 2.78, 0.71], [3.94, 9.01, 0.72], [0.76, 1.43, 0.37], [6.84, 4.11, 8.47], [2.9, 5.94, 6.63], [6.7, 7.97, 8.04], [4.53, 7.89, 2.76], [2.09, 7.06, 4.78], [8.49, 0.4, 8.06], [2.9, 8.57, 9.05], [9.72, 4.33, 6.32], [9.33, 2.98, 8.49]], "Si": [[2.39, 1.37, 0.36], [10.19, 9.42, 3.09], [8.96, 5.75, 6.06], [2.86, 8.07, 10.59], [9.98, 2.87, 7.03], [7.78, 5.32, 3.51], [6.61, 4.08, 6.82], [3.94, 5.06, 7.49], [5.47, 7.48, 4.02], [7.37, 9.98, 4.47], [7.85, 1.18, 0.51], [3.58, 2.26, 2.26], [8.96, 5.94, 0.65], [8.11, 3.57, 9.34], [10.04, 8.45, 7.49], [10.59, 1.56, 1.78]]}}, "density": {"method": "The volume that VASP's r²SCAN+rVV10 gave after the learned potential's quench.", "known_error": "It was 4% from the measured density (root mean square) in 45 oxide glasses and dense films.", "g_per_cm3": 2.19}, "thermal_conductivity": {"method": "Calculated by the harmonic theory of Allen and Feldman, in r²SCAN+rVV10 without spin, by our plane-wave PAW DFT code. That relaxed the cell's atoms again at its volume, to 0.003 eV/Å, and found its force constants by perturbation theory, at 500 eV and Γ. They were interpolated to 4×4×4 wavevectors, with the long-ranged forces of the Born charges. A mode's diffusivity sums its couplings to the others by the heat flux, and we gave that sum's delta function a Gaussian's standard deviation of 1.7 meV, which is four spacings of the lower half of the modes. The modes have Bose–Einstein statistics, and the structure is frozen at every temperature. Anharmonicity, the long free paths of sound waves, any electrons' heat and a film's interfaces are left out.", "known_error": "It usually reads low, and it failed its check on films. For about 55 bulk oxide glasses at room temperature, it gave a median 0.8 of the measured value, and 0.65 to 1.1 for eight in ten. About a quarter of those were measured as diffusivities, which we multiplied by our own heat capacities. For 19 oxide and nitride films the median was 0.8 too, but that range was 0.5 to 1.6, and it predicted the changes between one laboratory's films no better than assuming none. In–Zn and In–Ga–Zn oxides read 0.45 to 0.75, and no oxide of Hf or Zr could be checked. Other temperatures are nearly unchecked, and the cold values can be much lower still, as Si₃N₄'s was at 100 K.", "at_300_k_w_per_m_k": 0.845, "along_x_y_and_z_at_300_k_w_per_m_k": [0.886, 0.757, 0.891], "by_temperature_w_per_m_k": {"100 K": 0.411, "150 K": 0.574, "200 K": 0.692, "250 K": 0.779, "300 K": 0.845, "400 K": 0.938, "500 K": 0.999, "600 K": 1.04}}, "dielectric_response": {"method": "Perturbation theory in r²SCAN+rVV10 by our DFT code, on a shifted 2×2×2 mesh, with the ions' part from the harmonic modes at Γ. One soft mode can dominate that part in a cell.", "known_error": "These weren't themselves checked against measurements. In 356 oxide cells both constants were a median 2% above those of a method in VASP, whose static constant erred by about 25% against measured oxides. That one was 1.6 to 1.8 times too high for five of nine films with much La or Zr, and only 0.4 to 0.6 of the four highest measured constants, those of Nb₂O₅, SrTa₂O₆, LaLuO₃ and a bismuth borate.", "electronic_dielectric_constant": 2.27, "static_dielectric_constant": 4.83, "mean_born_charges_e": {"B": 2.21, "Li": 1.06, "O": -1.59, "Si": 3.18}}, "notes_on_the_results": {"caution": ["In this cell, as last relaxed in r²SCAN+rVV10 by our DFT code, boron has only two neighbours within 2 Å at 1 of 14 sites. The learned potential's fast quench often leaves such atoms, which a real glass needn't have. In r²SCAN+rVV10, cells with them typically have a harmonic mode at 1,800 to 2,100 cm⁻¹, which cells without them lack."]}, "run_times": ["r²SCAN+rVV10 relaxation, perturbation theory with a field and Allen–Feldman sums in our DFT code (98 atoms): 340 s on 16 vCPUs (AMD EPYC)."]}